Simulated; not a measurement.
{"formula": "HfNb", "space_group": "P2_1/m", "property": "orbital make-up of the electronic states", "method": {"name": "r²SCAN, with Löwdin's projections of the states", "program": "our DFT code", "known_error": "In our tests on 61 crystals, our DFT code and VASP agreed within 0.05 eV on a centre and 1 point on a share nine times in ten, but another choice of orbitals often changes a share by 10 to 60% of itself, and typically moves a centre by 0.1 eV, or by 0.3 for an early metal's d and 0.7 for a metal's p."}, "notes": ["Our DFT code projects the states on free atoms' orbitals, made orthogonal by Löwdin's method, and our own script averages over energy, so counts and shares are approximate.", "A shell's centre is the mean energy of the middle 80% of its filled states, over all its element's atoms, and its marks are the means around their 10% and 90% points. Its count includes its share of the bonds, so a formally empty shell has one too.", "Energies are from the Fermi level, and states are counted down to −17 eV. A shell may have gaps between its marks, so its centre is a mean and needn't be a level. Weight in a distant band can pull a mark far out, and the centre too.", "Densities of states are of both spins, and are converged to about 5%, except beside narrow peaks and in dips. Those at the Fermi level are averaged over about 0.1 eV, so beside a steep edge they take in its tail.", "The rest of the states lies in shells that aren't named, such as most elements' outer s, or in no orbital, as between the atoms. Most metals' empty p shells aren't projected on, so their neighbours' counts and shares take in part of that weight.", "These states are calculated without spin–orbit coupling, which would split Hf 5d."], "values": {"filled_shells": {"Hf 5d": {"electrons_per_atom": 3.0, "centre_eV": -1.59, "lower_mark_eV": -3.2, "upper_mark_eV": -0.3}, "Nb 4d": {"electrons_per_atom": 4.3, "centre_eV": -1.52, "lower_mark_eV": -3.2, "upper_mark_eV": -0.3}}, "states_at_the_fermi_level_per_eV_per_atom": 1.3, "mean_states_per_eV_per_atom_in_ranges_from_the_fermi_level": {"−1.5 to 0 eV": 1.47, "−0.3 to 0 eV": 1.45, "0 to 0.3 eV": 1.13, "0 to 1.5 eV": 0.89}, "shares_at_the_fermi_level_percent": {"Nb 4d": 45, "Hf 5d": 41, "the rest": 15}, "states_at_the_fermi_level_per_eV_per_atom_of_its_element": {"Hf 5d": 1.05, "Nb 4d": 1.17}}, "structure": {"cell": {"a": 3.025, "b": 4.684, "c": 5.799, "beta": 102.59}, "sites": [["Hf", "2e", 0.1632, 0.25, 0.3626], ["Nb", "2e", 0.5738, 0.25, 0.8863]], "relaxed_in": "r²SCAN", "starting_structure": "a calculated one from the Alexandria database"}, "ground_state": {"method": "r²SCAN", "program": "our DFT code", "energy_above_hull_meV_per_atom": 72, "magnetic_order": "none"}, "notes_on_the_results": {"notes": ["Within 1.5 eV of the Fermi level the density of states, per eV and atom and averaged over about 0.1 eV, is highest (1.78) at −1.30 eV. It stays above half of that from −1.53 to +0.97 eV, which reaches beyond those 1.5 eV. Within 1.5 eV of the Fermi level it is lowest (0.29) at the upper end of that range.", "The remaining notes are on the crystal's structure and ground state.", "Another structure of this formula, one from Alexandria in space group Imma, lies 22 meV per atom below the crystal."]}, "run_times": {"this_property": ["Our DFT code, r²SCAN single point with density of states (4 atoms, 672 k-points, 3,696-point k-mesh for the density of states): 20 s on 16 vCPUs (Intel Xeon)."]}}